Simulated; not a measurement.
{"material": "amorphous Hf₀.₉Sc₀.₁O₁.₉₅ on 4H-SiC", "family": "amorphous insulators on GaN and silicon carbide", "design": {"channel": "4H-SiC", "host": "Hf", "guest": "Sc", "share": 0.1, "nitrogen": 0}, "what": "one periodic stack of amorphous Hf₀.₉Sc₀.₁O₁.₉₅ and 4H-SiC(0001), with two interfaces", "formula": "Hf32Sc4C120H24O82Si120", "method": "Quenched from the melt with the learned potential PET-MAD, and partly relaxed in r²SCAN with the channel's inner planes held. The barriers use this stack's line-up, HSE06 edges for the channel, and dielectric-dependent PBE0 edges for the vibrating glass. The channel is two mirrored halves, whose backs are capped with hydrogen and face each other across a gap.", "check_against_measurements": {"summary": "Barriers for holes were compared with 18 photoemission values from three groups, mostly of simple oxides on GaN. A change of insulator within one group's values was 0.63 eV off, against 1.03 eV for predicting no change, but among the metal oxides alone it was hardly better than predicting no change. Barriers for electrons failed the same check (1.6 eV off, no better than no change), and oxynitrides, the interface's own dipole and the other properties are unchecked.", "properties": {"barrier for holes": {"bar": "missed, with an error in a change of 0.63 eV, where 0.5 was allowed and predicting no change gives 1.03", "least_change_taken_as_resolved": "0.65 eV"}}, "failed": {"barrier for electrons": "an error in a change of 1.63 eV, against a bar of 0.50 and 1.60 for predicting no change"}}, "known_limit": "Against 12 measured cases on GaN and SiC, ten of this method's conduction edges were within about 0.8 eV, as often high as low. MgO's was about 3 eV too low, and that of an oxide of Al and Ti 1.5 eV too high. So a change in the barrier for electrons between insulators was no better than predicting none.", "caveats": ["By our own rule, a cell is partly crystallised if its cations' strongest Bragg peak is over half a perfect crystal's. Glassy ones have 0.15 to 0.4 of it, and some lie between.", "The hybrid's gaps of these glasses can miss those of real films by about 2 eV either way. Silica's is 9.9 eV against a measured 8.9 (Afanas'ev and Stesmans, 2000), and MgO's barriers on GaN are 2.3 eV for holes and 0.1 for electrons, against a measured 1.2 and 2.8 (Supardan and colleagues, 2019)."], "against_photoemission": "This very pair wasn't compared. In the check's HfO₂ on 4H-SiC, the insulator's conduction edge over the channel's valence edge is 0.23 eV above one group's measured value, and the barrier for holes is 0.57 eV above one group's measured value. This design may miss by another amount.", "quench_ps": 13.8, "partly_crystallised": false, "strongest_bragg_peak_of_the_cations": 0.218, "barriers_ev": {"electrons": 0.99, "holes": 1.936}, "r2scan_gap_at_one_k_point_ev": 2.912, "largest_force_left_ev_angstrom": 0.067, "structure_from_learned_potential": {"lattice_angstrom": [[9.228, 5.328, 0.0], [-9.228, 5.328, 0.0], [0.0, 0.0, 44.287]], "sites_fractional": [["Si", 0.9993, 0.5065, 0.6201], ["Si", 0.1651, 0.8347, 0.6188], ["Si", 0.0007, 0.0035, 0.6188], ["Si", 0.1714, 0.3361, 0.6184], ["Si", 0.3297, 0.6687, 0.6196], ["Si", 0.3364, 0.1717, 0.6172], ["Si", 0.5045, 0.5058, 0.6179], ["Si", 0.6654, 0.8387, 0.619], ["Si", 0.503, 0.0056, 0.6178], ["Si", 0.6698, 0.3399, 0.6208], ["Si", 0.8337, 0.6712, 0.6197], ["Si", 0.8357, 0.1715, 0.6186], ["C", 0.1654, 0.6691, 0.6044], ["C", 0.3339, 0.0023, 0.6048], ["C", 0.1678, 0.169, 0.6041], ["C", 0.3357, 0.5039, 0.6049], ["C", 0.4986, 0.8358, 0.6049], ["C", 0.5036, 0.3383, 0.6044], ["C", 0.6689, 0.6733, 0.605], ["C", 0.8333, 0.0036, 0.6048], ["C", 0.6698, 0.1728, 0.6048], ["C", 0.8334, 0.5046, 0.6051], ["C", 0.9997, 0.8362, 0.6047], ["C", 0.0033, 0.3385, 0.6059], ["Si", 0.166, 0.6668, 0.5621], ["Si", 0.3332, 0.9999, 0.5619], ["Si", 0.1666, 0.1668, 0.5617], ["Si", 0.3335, 0.5006, 0.562], ["Si", 0.4995, 0.8334, 0.5621], ["Si", 0.5011, 0.3344, 0.5619], ["Si", 0.6674, 0.6679, 0.5621], ["Si", 0.8329, 0.0003, 0.562], ["Si", 0.6674, 0.1682, 0.5621], ["Si", 0.8334, 0.5009, 0.5624], ["Si", 0.9997, 0.8333, 0.5621], ["Si", 0.0005, 0.3344, 0.5624], ["C", 0.1667, 0.5, 0.5478], ["C", 0.3333, 0.8333, 0.5478], ["C", 0.1667, 1.0, 0.5478], ["C", 0.3333, 0.3333, 0.5478], ["C", 0.5, 0.6667, 0.5478], ["C", 0.5, 0.1667, 0.5478], ["C", 0.6667, 0.5, 0.5478], ["C", 0.8333, 0.8333, 0.5478], ["C", 0.6667, 1.0, 0.5478], ["C", 0.8333, 0.3333, 0.5478], ["C", 0.0, 0.6667, 0.5478], ["C", 0.0, 0.1667, 0.5478], ["Si", 0.1667, 0.5, 0.5051], ["Si", 0.3333, 0.8333, 0.5051], ["Si", 0.1667, 1.0, 0.5051], ["Si", 0.3333, 0.3333, 0.5051], ["Si", 0.5, 0.6667, 0.5051], ["Si", 0.5, 0.1667, 0.5051], ["Si", 0.6667, 0.5, 0.5051], ["Si", 0.8333, 0.8333, 0.5051], ["Si", 0.6667, 1.0, 0.5051], ["Si", 0.8333, 0.3333, 0.5051], ["Si", 0.0, 0.6667, 0.5051], ["Si", 0.0, 0.1667, 0.5051], ["C", 0.1667, 0.6667, 0.4908], ["C", 0.3333, 0.0, 0.4908], ["C", 0.1667, 0.1667, 0.4908], ["C", 0.3333, 0.5, 0.4908], ["C", 0.5, 0.8333, 0.4908], ["C", 0.5, 0.3333, 0.4908], ["C", 0.6667, 0.6667, 0.4908], ["C", 0.8333, 0.0, 0.4908], ["C", 0.6667, 0.1667, 0.4908], ["C", 0.8333, 0.5, 0.4908], ["C", 0.0, 0.8333, 0.4908], ["C", 0.0, 0.3333, 0.4908], ["Si", 0.1667, 0.6667, 0.4482], ["Si", 0.3333, 0.0, 0.4482], ["Si", 0.1667, 0.1667, 0.4482], ["Si", 0.3333, 0.5, 0.4482], ["Si", 0.5, 0.8333, 0.4482], ["Si", 0.5, 0.3333, 0.4482], ["Si", 0.6667, 0.6667, 0.4482], ["Si", 0.8333, 0.0, 0.4482], ["Si", 0.6667, 0.1667, 0.4482], ["Si", 0.8333, 0.5, 0.4482], ["Si", 0.0, 0.8333, 0.4482], ["Si", 0.0, 0.3333, 0.4482], ["C", 1.0, 0.5, 0.4341], ["C", 0.1667, 0.8333, 0.4341], ["C", 0.0, 0.0, 0.4341], ["C", 0.1667, 0.3333, 0.4341], ["C", 0.3333, 0.6667, 0.4341], ["C", 0.3333, 0.1667, 0.4341], ["C", 0.5, 0.5, 0.4341], ["C", 0.6667, 0.8333, 0.4341], ["C", 0.5, 1.0, 0.4341], ["C", 0.6667, 0.3333, 0.4341], ["C", 0.8333, 0.6667, 0.4341], ["C", 0.8333, 0.1667, 0.4341], ["Si", 1.0, 0.5, 0.3914], ["Si", 0.1667, 0.8333, 0.3914], ["Si", 0.0, 0.0, 0.3914], ["Si", 0.1667, 0.3333, 0.3914], ["Si", 0.3333, 0.6667, 0.3914], ["Si", 0.3333, 0.1667, 0.3914], ["Si", 0.5, 0.5, 0.3914], ["Si", 0.6667, 0.8333, 0.3914], ["Si", 0.5, 1.0, 0.3914], ["Si", 0.6667, 0.3333, 0.3914], ["Si", 0.8333, 0.6667, 0.3914], ["Si", 0.8333, 0.1667, 0.3914], ["C", 0.1667, 0.6667, 0.3771], ["C", 0.3333, 0.0, 0.3771], ["C", 0.1667, 0.1667, 0.3771], ["C", 0.3333, 0.5, 0.3771], ["C", 0.5, 0.8333, 0.3771], ["C", 0.5, 0.3333, 0.3771], ["C", 0.6667, 0.6667, 0.3771], ["C", 0.8333, 0.0, 0.3771], ["C", 0.6667, 0.1667, 0.3771], ["C", 0.8333, 0.5, 0.3771], ["C", 0.0, 0.8333, 0.3771], ["C", 0.0, 0.3333, 0.3771], ["H", 0.1667, 0.6667, 0.353], ["H", 0.3333, 0.0, 0.353], ["H", 0.1667, 0.1667, 0.353], ["H", 0.3333, 0.5, 0.353], ["H", 0.5, 0.8333, 0.353], ["H", 0.5, 0.3333, 0.353], ["H", 0.6667, 0.6667, 0.353], ["H", 0.8333, 0.0, 0.353], ["H", 0.6667, 0.1667, 0.353], ["H", 0.8333, 0.5, 0.353], ["H", 0.0, 0.8333, 0.353], ["H", 0.0, 0.3333, 0.353], ["Si", 0.0057, 0.4989, 0.9988], ["Si", 0.1702, 0.8347, 0.0002], ["Si", 0.9989, 0.9982, 0.001], ["Si", 0.1647, 0.3312, 0.999], ["Si", 0.3362, 0.6667, 0.9992], ["Si", 0.3344, 0.1681, 0.0005], ["Si", 0.5007, 0.5004, 0.0012], ["Si", 0.6693, 0.8294, 0.9984], ["Si", 0.5048, 0.0034, 0.9993], ["Si", 0.6702, 0.3339, 0.0005], ["Si", 0.8367, 0.6671, 0.9997], ["Si", 0.8345, 0.1658, 0.0004], ["C", 0.1701, 0.6669, 0.0137], ["C", 0.3372, 0.0027, 0.0139], ["C", 0.1668, 0.1662, 0.014], ["C", 0.3323, 0.4989, 0.0135], ["C", 0.5035, 0.8338, 0.0128], ["C", 0.5023, 0.3337, 0.0141], ["C", 0.6687, 0.6657, 0.0143], ["C", 0.832, 0.9973, 0.0138], ["C", 0.6687, 0.1676, 0.0144], ["C", 0.8377, 0.5004, 0.0131], ["C", 0.0023, 0.8333, 0.0143], ["C", 0.0011, 0.3319, 0.0143], ["Si", 0.1674, 0.6665, 0.0565], ["Si", 0.3341, 0.0006, 0.0567], ["Si", 0.1666, 0.1667, 0.0568], ["Si", 0.3326, 0.4998, 0.0566], ["Si", 0.5007, 0.8334, 0.0562], ["Si", 0.5005, 0.3333, 0.057], ["Si", 0.6671, 0.6669, 0.0568], ["Si", 0.8326, 0.9992, 0.0567], ["Si", 0.6668, 0.1668, 0.0569], ["Si", 0.8344, 0.5002, 0.0564], ["Si", 0.0004, 0.8332, 0.0569], ["Si", 0.0003, 0.3333, 0.0567], ["C", 0.1667, 0.5, 0.0709], ["C", 0.3333, 0.8333, 0.0709], ["C", 0.1667, 1.0, 0.0709], ["C", 0.3333, 0.3333, 0.0709], ["C", 0.5, 0.6667, 0.0709], ["C", 0.5, 0.1667, 0.0709], ["C", 0.6667, 0.5, 0.0709], ["C", 0.8333, 0.8333, 0.0709], ["C", 0.6667, 1.0, 0.0709], ["C", 0.8333, 0.3333, 0.0709], ["C", 0.0, 0.6667, 0.0709], ["C", 0.0, 0.1667, 0.0709], ["Si", 0.1667, 0.5, 0.1137], ["Si", 0.3333, 0.8333, 0.1137], ["Si", 0.1667, 1.0, 0.1137], ["Si", 0.3333, 0.3333, 0.1137], ["Si", 0.5, 0.6667, 0.1137], ["Si", 0.5, 0.1667, 0.1137], ["Si", 0.6667, 0.5, 0.1137], ["Si", 0.8333, 0.8333, 0.1137], ["Si", 0.6667, 1.0, 0.1137], ["Si", 0.8333, 0.3333, 0.1137], ["Si", 0.0, 0.6667, 0.1137], ["Si", 0.0, 0.1667, 0.1137], ["C", 0.1667, 0.6667, 0.1279], ["C", 0.3333, 0.0, 0.1279], ["C", 0.1667, 0.1667, 0.1279], ["C", 0.3333, 0.5, 0.1279], ["C", 0.5, 0.8333, 0.1279], ["C", 0.5, 0.3333, 0.1279], ["C", 0.6667, 0.6667, 0.1279], ["C", 0.8333, 0.0, 0.1279], ["C", 0.6667, 0.1667, 0.1279], ["C", 0.8333, 0.5, 0.1279], ["C", 0.0, 0.8333, 0.1279], ["C", 0.0, 0.3333, 0.1279], ["Si", 0.1667, 0.6667, 0.1706], ["Si", 0.3333, 0.0, 0.1706], ["Si", 0.1667, 0.1667, 0.1706], ["Si", 0.3333, 0.5, 0.1706], ["Si", 0.5, 0.8333, 0.1706], ["Si", 0.5, 0.3333, 0.1706], ["Si", 0.6667, 0.6667, 0.1706], ["Si", 0.8333, 0.0, 0.1706], ["Si", 0.6667, 0.1667, 0.1706], ["Si", 0.8333, 0.5, 0.1706], ["Si", 0.0, 0.8333, 0.1706], ["Si", 0.0, 0.3333, 0.1706], ["C", 1.0, 0.5, 0.1847], ["C", 0.1667, 0.8333, 0.1847], ["C", 0.0, 0.0, 0.1847], ["C", 0.1667, 0.3333, 0.1847], ["C", 0.3333, 0.6667, 0.1847], ["C", 0.3333, 0.1667, 0.1847], ["C", 0.5, 0.5, 0.1847], ["C", 0.6667, 0.8333, 0.1847], ["C", 0.5, 1.0, 0.1847], ["C", 0.6667, 0.3333, 0.1847], ["C", 0.8333, 0.6667, 0.1847], ["C", 0.8333, 0.1667, 0.1847], ["Si", 1.0, 0.5, 0.2274], ["Si", 0.1667, 0.8333, 0.2274], ["Si", 0.0, 0.0, 0.2274], ["Si", 0.1667, 0.3333, 0.2274], ["Si", 0.3333, 0.6667, 0.2274], ["Si", 0.3333, 0.1667, 0.2274], ["Si", 0.5, 0.5, 0.2274], ["Si", 0.6667, 0.8333, 0.2274], ["Si", 0.5, 1.0, 0.2274], ["Si", 0.6667, 0.3333, 0.2274], ["Si", 0.8333, 0.6667, 0.2274], ["Si", 0.8333, 0.1667, 0.2274], ["C", 0.1667, 0.6667, 0.2417], ["C", 0.3333, 0.0, 0.2417], ["C", 0.1667, 0.1667, 0.2417], ["C", 0.3333, 0.5, 0.2417], ["C", 0.5, 0.8333, 0.2417], ["C", 0.5, 0.3333, 0.2417], ["C", 0.6667, 0.6667, 0.2417], ["C", 0.8333, 0.0, 0.2417], ["C", 0.6667, 0.1667, 0.2417], ["C", 0.8333, 0.5, 0.2417], ["C", 0.0, 0.8333, 0.2417], ["C", 0.0, 0.3333, 0.2417], ["H", 0.1667, 0.6667, 0.2658], ["H", 0.3333, 0.0, 0.2658], ["H", 0.1667, 0.1667, 0.2658], ["H", 0.3333, 0.5, 0.2658], ["H", 0.5, 0.8333, 0.2658], ["H", 0.5, 0.3333, 0.2658], ["H", 0.6667, 0.6667, 0.2658], ["H", 0.8333, 0.0, 0.2658], ["H", 0.6667, 0.1667, 0.2658], ["H", 0.8333, 0.5, 0.2658], ["H", 0.0, 0.8333, 0.2658], ["H", 0.0, 0.3333, 0.2658], ["O", 0.1637, 0.6809, 0.9118], ["O", 0.8832, 0.0832, 0.7852], ["O", 0.3629, 0.0404, 0.7468], ["Hf", 0.1326, 0.5635, 0.8378], ["Hf", 0.1036, 0.8164, 0.889], ["Hf", 0.7423, 0.2212, 0.9307], ["O", 0.4075, 0.5401, 0.705], ["O", 0.2168, 0.213, 0.7836], ["Hf", 0.4266, 0.9265, 0.813], ["O", 0.5657, 0.034, 0.774], ["O", 0.4457, 0.133, 0.8187], ["O", 0.3358, 0.2482, 0.9052], ["Hf", 0.9115, 0.4637, 0.7666], ["Hf", 0.8107, 0.9097, 0.8146], ["O", 0.0804, 0.2399, 0.9054], ["O", 0.347, 0.6712, 0.9612], ["O", 0.8218, 0.841, 0.7055], ["Hf", 0.9991, 0.75, 0.8099], ["O", 0.2453, 0.4664, 0.8178], ["O", 0.3337, 0.185, 0.9627], ["O", 0.4762, 0.8104, 0.9092], ["O", 0.052, 0.958, 0.9123], ["O", 0.0948, 0.4534, 0.7042], ["O", 0.6729, 0.8099, 0.9608], ["Hf", 0.4256, 0.131, 0.8737], ["O", 0.7845, 0.3796, 0.7292], ["O", 0.3225, 0.4964, 0.9144], ["Hf", 0.9451, 0.2295, 0.8714], ["Hf", 0.1705, 0.6613, 0.6875], ["Hf", 0.8324, 0.9597, 0.7429], ["O", 0.3377, 0.8641, 0.6997], ["O", 0.9991, 0.0017, 0.6554], ["O", 0.5849, 0.5464, 0.8086], ["O", 0.1834, 0.3263, 0.6559], ["O", 0.1562, 0.3198, 0.9617], ["O", 0.8268, 0.1651, 0.9638], ["Hf", 0.6218, 0.9102, 0.8742], ["Hf", 0.9967, 0.8541, 0.6855], ["Hf", 0.3891, 0.0635, 0.6872], ["O", 0.838, 0.1683, 0.6563], ["O", 0.6647, 0.3288, 0.9626], ["O", 0.9926, 0.9977, 0.9636], ["Hf", 0.431, 0.8736, 0.7416], ["O", 0.5966, 0.8584, 0.7193], ["Hf", 0.2507, 0.4862, 0.7385], ["O", 0.9139, 0.3605, 0.9075], ["O", 0.0199, 0.9522, 0.809], ["O", 0.1187, 0.2125, 0.8446], ["O", 0.8422, 0.6788, 0.963], ["O", 0.0474, 0.6924, 0.851], ["O", 0.1394, 0.4541, 0.8748], ["O", 0.5777, 0.1003, 0.711], ["O", 0.6005, 0.8349, 0.8292], ["Sc", 0.6166, 0.6836, 0.6898], ["O", 0.6547, 0.8462, 0.6567], ["O", 0.8269, 0.7442, 0.8364], ["O", 0.5145, 0.0101, 0.8579], ["Hf", 0.5103, 0.3435, 0.9354], ["O", 0.6993, 0.7908, 0.9004], ["O", 0.4084, 0.7708, 0.7828], ["O", 0.9576, 0.3321, 0.8313], ["O", 0.0256, 0.9859, 0.7459], ["O", 0.1581, 0.8323, 0.656], ["Sc", 0.0176, 0.2625, 0.6874], ["O", 0.3186, 0.9701, 0.9063], ["Hf", 0.1214, 0.4761, 0.9249], ["Sc", 0.8014, 0.497, 0.6894], ["Hf", 0.3414, 0.8495, 0.9366], ["Hf", 0.3594, 0.3554, 0.6834], ["O", 0.7423, 0.3208, 0.7878], ["O", 0.576, 0.2311, 0.9085], ["O", 0.3312, 0.731, 0.8381], ["O", 0.8503, 0.1173, 0.7135], ["O", 0.4308, 0.2527, 0.7105], ["Hf", 0.2325, 0.1274, 0.7415], ["Sc", 0.5844, 0.3559, 0.8159], ["O", 0.3868, 0.2802, 0.8479], ["O", 0.212, 0.9939, 0.8602], ["O", 0.0596, 0.599, 0.7979], ["O", 0.0621, 0.3853, 0.7657], ["Hf", 0.1535, 0.1524, 0.9345], ["O", 0.5947, 0.5247, 0.9118], ["O", 0.4986, 0.4989, 0.964], ["O", 0.1859, 0.8419, 0.9639], ["O", 0.4812, 0.5704, 0.8601], ["O", 0.684, 0.4254, 0.855], ["O", 0.5086, 0.0079, 0.962], ["O", 0.312, 0.6629, 0.6558], ["O", 0.677, 0.3508, 0.6575], ["Hf", 0.5945, 0.2148, 0.7512], ["O", 0.1866, 0.014, 0.7008], ["O", 0.6706, 0.5593, 0.7158], ["O", 0.5314, 0.3488, 0.7678], ["O", 0.5165, 0.0218, 0.6551], ["O", 0.8498, 0.6198, 0.7759], ["Hf", 0.6746, 0.0167, 0.6848], ["O", 0.8315, 0.0269, 0.8527], ["Hf", 0.512, 0.6568, 0.9294], ["Hf", 0.0622, 0.2656, 0.8015], ["Hf", 0.6953, 0.6025, 0.8687], ["O", 0.8847, 0.6963, 0.8987], ["O", 0.9941, 0.5158, 0.6569], ["Hf", 0.8578, 0.8169, 0.9317], ["O", 0.5122, 0.5112, 0.6553], ["O", 0.1921, 0.277, 0.717], ["O", 0.7466, 0.0927, 0.8984], ["O", 0.0213, 0.4928, 0.9625], ["O", 0.8302, 0.6778, 0.6574], ["O", 0.4297, 0.5509, 0.7653], ["O", 0.2229, 0.8981, 0.8044], ["Hf", 0.2303, 0.0967, 0.8205], ["Hf", 0.2969, 0.3843, 0.8723], ["O", 0.7212, 0.7951, 0.7735], ["Hf", 0.4469, 0.6312, 0.8106], ["Hf", 0.6343, 0.5689, 0.7614], ["O", 0.9962, 0.6765, 0.7044], ["O", 0.25, 0.6697, 0.7344], ["O", 0.3495, 0.1835, 0.6542]]}, "structure_after_r2scan": {"lattice_angstrom": [[9.228, 5.328, 0.0], [-9.228, 5.328, 0.0], [0.0, 0.0, 44.287]], "sites_fractional": [["Si", 0.9973, 0.5039, 0.6199], ["Si", 0.1638, 0.833, 0.6188], ["Si", 0.9983, 0.0005, 0.6189], ["Si", 0.1694, 0.3333, 0.6186], ["Si", 0.3274, 0.666, 0.6196], ["Si", 0.3341, 0.169, 0.6171], ["Si", 0.5017, 0.5031, 0.6181], ["Si", 0.6633, 0.8359, 0.619], ["Si", 0.5008, 0.0028, 0.6177], ["Si", 0.6675, 0.3371, 0.6205], ["Si", 0.8317, 0.6682, 0.6195], ["Si", 0.8333, 0.1685, 0.6187], ["C", 0.1639, 0.6675, 0.6044], ["C", 0.3325, 0.0005, 0.6048], ["C", 0.1656, 0.1664, 0.6042], ["C", 0.3336, 0.5017, 0.605], ["C", 0.4967, 0.8333, 0.6049], ["C", 0.5013, 0.3361, 0.6045], ["C", 0.6667, 0.6705, 0.6052], ["C", 0.8316, 0.0012, 0.6049], ["C", 0.6679, 0.1702, 0.6049], ["C", 0.8316, 0.502, 0.6049], ["C", 0.9981, 0.834, 0.6048], ["C", 0.0013, 0.336, 0.6061], ["Si", 0.1658, 0.6666, 0.5621], ["Si", 0.3329, 0.9996, 0.5619], ["Si", 0.1662, 0.1664, 0.5618], ["Si", 0.3332, 0.5002, 0.5622], ["Si", 0.4991, 0.8329, 0.5621], ["Si", 0.5008, 0.334, 0.562], ["Si", 0.6669, 0.6675, 0.5622], ["Si", 0.8328, 0.9999, 0.5621], ["Si", 0.6672, 0.1677, 0.5622], ["Si", 0.833, 0.5004, 0.5624], ["Si", 0.9994, 0.8329, 0.5622], ["Si", 0.0003, 0.3339, 0.5625], ["C", 0.1667, 0.5, 0.5478], ["C", 0.3333, 0.8333, 0.5478], ["C", 0.1667, 1.0, 0.5478], ["C", 0.3333, 0.3333, 0.5478], ["C", 0.5, 0.6667, 0.5478], ["C", 0.5, 0.1667, 0.5478], ["C", 0.6667, 0.5, 0.5478], ["C", 0.8333, 0.8333, 0.5478], ["C", 0.6667, 1.0, 0.5478], ["C", 0.8333, 0.3333, 0.5478], ["C", 0.0, 0.6667, 0.5478], ["C", 0.0, 0.1667, 0.5478], ["Si", 0.1667, 0.5, 0.5051], ["Si", 0.3333, 0.8333, 0.5051], ["Si", 0.1667, 1.0, 0.5051], ["Si", 0.3333, 0.3333, 0.5051], ["Si", 0.5, 0.6667, 0.5051], ["Si", 0.5, 0.1667, 0.5051], ["Si", 0.6667, 0.5, 0.5051], ["Si", 0.8333, 0.8333, 0.5051], ["Si", 0.6667, 1.0, 0.5051], ["Si", 0.8333, 0.3333, 0.5051], ["Si", 0.0, 0.6667, 0.5051], ["Si", 0.0, 0.1667, 0.5051], ["C", 0.1667, 0.6667, 0.4908], ["C", 0.3333, 0.0, 0.4908], ["C", 0.1667, 0.1667, 0.4908], ["C", 0.3333, 0.5, 0.4908], ["C", 0.5, 0.8333, 0.4908], ["C", 0.5, 0.3333, 0.4908], ["C", 0.6667, 0.6667, 0.4908], ["C", 0.8333, 0.0, 0.4908], ["C", 0.6667, 0.1667, 0.4908], ["C", 0.8333, 0.5, 0.4908], ["C", 0.0, 0.8333, 0.4908], ["C", 0.0, 0.3333, 0.4908], ["Si", 0.1667, 0.6667, 0.4482], ["Si", 0.3333, 0.0, 0.4482], ["Si", 0.1667, 0.1667, 0.4482], ["Si", 0.3333, 0.5, 0.4482], ["Si", 0.5, 0.8333, 0.4482], ["Si", 0.5, 0.3333, 0.4482], ["Si", 0.6667, 0.6667, 0.4482], ["Si", 0.8333, 0.0, 0.4482], ["Si", 0.6667, 0.1667, 0.4482], ["Si", 0.8333, 0.5, 0.4482], ["Si", 0.0, 0.8333, 0.4482], ["Si", 0.0, 0.3333, 0.4482], ["C", 1.0, 0.5, 0.4341], ["C", 0.1667, 0.8333, 0.4341], ["C", 0.0, 0.0, 0.4341], ["C", 0.1667, 0.3333, 0.4341], ["C", 0.3333, 0.6667, 0.4341], ["C", 0.3333, 0.1667, 0.4341], ["C", 0.5, 0.5, 0.4341], ["C", 0.6667, 0.8333, 0.4341], ["C", 0.5, 1.0, 0.4341], ["C", 0.6667, 0.3333, 0.4341], ["C", 0.8333, 0.6667, 0.4341], ["C", 0.8333, 0.1667, 0.4341], ["Si", 1.0, 0.5, 0.3914], ["Si", 0.1667, 0.8333, 0.3914], ["Si", 0.0, 0.0, 0.3914], ["Si", 0.1667, 0.3333, 0.3914], ["Si", 0.3333, 0.6667, 0.3914], ["Si", 0.3333, 0.1667, 0.3914], ["Si", 0.5, 0.5, 0.3914], ["Si", 0.6667, 0.8333, 0.3914], ["Si", 0.5, 1.0, 0.3914], ["Si", 0.6667, 0.3333, 0.3914], ["Si", 0.8333, 0.6667, 0.3914], ["Si", 0.8333, 0.1667, 0.3914], ["C", 0.1667, 0.6667, 0.3771], ["C", 0.3333, 0.0, 0.3771], ["C", 0.1667, 0.1667, 0.3771], ["C", 0.3333, 0.5, 0.3771], ["C", 0.5, 0.8333, 0.3771], ["C", 0.5, 0.3333, 0.3771], ["C", 0.6667, 0.6667, 0.3771], ["C", 0.8333, 0.0, 0.3771], ["C", 0.6667, 0.1667, 0.3771], ["C", 0.8333, 0.5, 0.3771], ["C", 0.0, 0.8333, 0.3771], ["C", 0.0, 0.3333, 0.3771], ["H", 0.1667, 0.6667, 0.353], ["H", 0.3333, 0.0, 0.353], ["H", 0.1667, 0.1667, 0.353], ["H", 0.3333, 0.5, 0.353], ["H", 0.5, 0.8333, 0.353], ["H", 0.5, 0.3333, 0.353], ["H", 0.6667, 0.6667, 0.353], ["H", 0.8333, 0.0, 0.353], ["H", 0.6667, 0.1667, 0.353], ["H", 0.8333, 0.5, 0.353], ["H", 0.0, 0.8333, 0.353], ["H", 0.0, 0.3333, 0.353], ["Si", 0.0037, 0.4969, 0.9989], ["Si", 0.1681, 0.8322, 0.0003], ["Si", 0.9966, 0.9957, 0.0011], ["Si", 0.1629, 0.3288, 0.9992], ["Si", 0.3343, 0.6642, 0.9996], ["Si", 0.3325, 0.1656, 0.0008], ["Si", 0.4992, 0.4981, 0.0012], ["Si", 0.6673, 0.8272, 0.9985], ["Si", 0.503, 0.0009, 0.9994], ["Si", 0.6685, 0.3318, 0.0005], ["Si", 0.835, 0.6649, 0.9998], ["Si", 0.833, 0.1643, 0.0004], ["C", 0.1682, 0.6649, 0.0138], ["C", 0.3355, 0.0004, 0.014], ["C", 0.1651, 0.1639, 0.0141], ["C", 0.3311, 0.4968, 0.0137], ["C", 0.502, 0.8319, 0.0129], ["C", 0.5008, 0.3317, 0.0142], ["C", 0.6672, 0.6637, 0.0143], ["C", 0.8304, 0.9958, 0.0139], ["C", 0.6671, 0.1657, 0.0144], ["C", 0.836, 0.4985, 0.0131], ["C", 0.0007, 0.8314, 0.0143], ["C", 0.9996, 0.3302, 0.0144], ["Si", 0.1669, 0.666, 0.0565], ["Si", 0.3339, 0.0002, 0.0567], ["Si", 0.1661, 0.1661, 0.0568], ["Si", 0.3323, 0.4994, 0.0566], ["Si", 0.5005, 0.8331, 0.0562], ["Si", 0.5003, 0.3329, 0.057], ["Si", 0.6669, 0.6665, 0.0568], ["Si", 0.8322, 0.9988, 0.0567], ["Si", 0.6665, 0.1664, 0.0569], ["Si", 0.834, 0.4997, 0.0564], ["Si", 0.0001, 0.8328, 0.0568], ["Si", 0.0, 0.3329, 0.0567], ["C", 0.1667, 0.5, 0.0709], ["C", 0.3333, 0.8333, 0.0709], ["C", 0.1667, 1.0, 0.0709], ["C", 0.3333, 0.3333, 0.0709], ["C", 0.5, 0.6667, 0.0709], ["C", 0.5, 0.1667, 0.0709], ["C", 0.6667, 0.5, 0.0709], ["C", 0.8333, 0.8333, 0.0709], ["C", 0.6667, 1.0, 0.0709], ["C", 0.8333, 0.3333, 0.0709], ["C", 0.0, 0.6667, 0.0709], ["C", 0.0, 0.1667, 0.0709], ["Si", 0.1667, 0.5, 0.1137], ["Si", 0.3333, 0.8333, 0.1137], ["Si", 0.1667, 1.0, 0.1137], ["Si", 0.3333, 0.3333, 0.1137], ["Si", 0.5, 0.6667, 0.1137], ["Si", 0.5, 0.1667, 0.1137], ["Si", 0.6667, 0.5, 0.1137], ["Si", 0.8333, 0.8333, 0.1137], ["Si", 0.6667, 1.0, 0.1137], ["Si", 0.8333, 0.3333, 0.1137], ["Si", 0.0, 0.6667, 0.1137], ["Si", 0.0, 0.1667, 0.1137], ["C", 0.1667, 0.6667, 0.1279], ["C", 0.3333, 0.0, 0.1279], ["C", 0.1667, 0.1667, 0.1279], ["C", 0.3333, 0.5, 0.1279], ["C", 0.5, 0.8333, 0.1279], ["C", 0.5, 0.3333, 0.1279], ["C", 0.6667, 0.6667, 0.1279], ["C", 0.8333, 0.0, 0.1279], ["C", 0.6667, 0.1667, 0.1279], ["C", 0.8333, 0.5, 0.1279], ["C", 0.0, 0.8333, 0.1279], ["C", 0.0, 0.3333, 0.1279], ["Si", 0.1667, 0.6667, 0.1706], ["Si", 0.3333, 0.0, 0.1706], ["Si", 0.1667, 0.1667, 0.1706], ["Si", 0.3333, 0.5, 0.1706], ["Si", 0.5, 0.8333, 0.1706], ["Si", 0.5, 0.3333, 0.1706], ["Si", 0.6667, 0.6667, 0.1706], ["Si", 0.8333, 0.0, 0.1706], ["Si", 0.6667, 0.1667, 0.1706], ["Si", 0.8333, 0.5, 0.1706], ["Si", 0.0, 0.8333, 0.1706], ["Si", 0.0, 0.3333, 0.1706], ["C", 1.0, 0.5, 0.1847], ["C", 0.1667, 0.8333, 0.1847], ["C", 0.0, 0.0, 0.1847], ["C", 0.1667, 0.3333, 0.1847], ["C", 0.3333, 0.6667, 0.1847], ["C", 0.3333, 0.1667, 0.1847], ["C", 0.5, 0.5, 0.1847], ["C", 0.6667, 0.8333, 0.1847], ["C", 0.5, 1.0, 0.1847], ["C", 0.6667, 0.3333, 0.1847], ["C", 0.8333, 0.6667, 0.1847], ["C", 0.8333, 0.1667, 0.1847], ["Si", 1.0, 0.5, 0.2274], ["Si", 0.1667, 0.8333, 0.2274], ["Si", 0.0, 0.0, 0.2274], ["Si", 0.1667, 0.3333, 0.2274], ["Si", 0.3333, 0.6667, 0.2274], ["Si", 0.3333, 0.1667, 0.2274], ["Si", 0.5, 0.5, 0.2274], ["Si", 0.6667, 0.8333, 0.2274], ["Si", 0.5, 1.0, 0.2274], ["Si", 0.6667, 0.3333, 0.2274], ["Si", 0.8333, 0.6667, 0.2274], ["Si", 0.8333, 0.1667, 0.2274], ["C", 0.1667, 0.6667, 0.2417], ["C", 0.3333, 0.0, 0.2417], ["C", 0.1667, 0.1667, 0.2417], ["C", 0.3333, 0.5, 0.2417], ["C", 0.5, 0.8333, 0.2417], ["C", 0.5, 0.3333, 0.2417], ["C", 0.6667, 0.6667, 0.2417], ["C", 0.8333, 0.0, 0.2417], ["C", 0.6667, 0.1667, 0.2417], ["C", 0.8333, 0.5, 0.2417], ["C", 0.0, 0.8333, 0.2417], ["C", 0.0, 0.3333, 0.2417], ["H", 0.1667, 0.6667, 0.2658], ["H", 0.3333, 0.0, 0.2658], ["H", 0.1667, 0.1667, 0.2658], ["H", 0.3333, 0.5, 0.2658], ["H", 0.5, 0.8333, 0.2658], ["H", 0.5, 0.3333, 0.2658], ["H", 0.6667, 0.6667, 0.2658], ["H", 0.8333, 0.0, 0.2658], ["H", 0.6667, 0.1667, 0.2658], ["H", 0.8333, 0.5, 0.2658], ["H", 0.0, 0.8333, 0.2658], ["H", 0.0, 0.3333, 0.2658], ["O", 0.1593, 0.6735, 0.9121], ["O", 0.8759, 0.072, 0.7854], ["O", 0.3532, 0.0294, 0.7476], ["Hf", 0.124, 0.5528, 0.8382], ["Hf", 0.0975, 0.8074, 0.8897], ["Hf", 0.7369, 0.2145, 0.9307], ["O", 0.3971, 0.5313, 0.705], ["O", 0.2077, 0.2014, 0.7841], ["Hf", 0.4178, 0.9167, 0.8132], ["O", 0.5568, 0.0244, 0.7739], ["O", 0.4381, 0.1235, 0.819], ["O", 0.3303, 0.2424, 0.9057], ["Hf", 0.9029, 0.4531, 0.7662], ["Hf", 0.8023, 0.8991, 0.8147], ["O", 0.0725, 0.2291, 0.906], ["O", 0.3444, 0.6674, 0.9616], ["O", 0.8136, 0.8299, 0.706], ["Hf", 0.9906, 0.7386, 0.8103], ["O", 0.2357, 0.4573, 0.8172], ["O", 0.3307, 0.1806, 0.963], ["O", 0.4696, 0.8023, 0.9094], ["O", 0.0484, 0.9504, 0.9129], ["O", 0.0875, 0.4426, 0.704], ["O", 0.6694, 0.8061, 0.9609], ["Hf", 0.4194, 0.1214, 0.8742], ["O", 0.776, 0.3699, 0.7287], ["O", 0.3164, 0.4896, 0.9149], ["Hf", 0.9387, 0.2191, 0.8718], ["Hf", 0.1639, 0.6514, 0.6874], ["Hf", 0.8253, 0.9502, 0.7431], ["O", 0.3281, 0.8542, 0.7002], ["O", 0.9944, 0.9962, 0.6556], ["O", 0.5743, 0.5342, 0.8085], ["O", 0.1804, 0.322, 0.656], ["O", 0.1535, 0.3153, 0.962], ["O", 0.8252, 0.1635, 0.9638], ["Hf", 0.615, 0.9014, 0.8744], ["Hf", 0.9888, 0.8458, 0.6855], ["Hf", 0.3782, 0.0513, 0.6865], ["O", 0.8328, 0.1627, 0.6565], ["O", 0.6615, 0.3248, 0.9626], ["O", 0.9884, 0.9927, 0.9638], ["Hf", 0.4218, 0.864, 0.7417], ["O", 0.5871, 0.8486, 0.7186], ["Hf", 0.2426, 0.4762, 0.7386], ["O", 0.9085, 0.3531, 0.9076], ["O", 0.0118, 0.9416, 0.81], ["O", 0.1124, 0.2033, 0.8451], ["O", 0.8392, 0.6741, 0.9631], ["O", 0.0406, 0.6832, 0.8515], ["O", 0.1337, 0.4437, 0.8751], ["O", 0.567, 0.0885, 0.711], ["O", 0.5929, 0.8233, 0.8296], ["Sc", 0.6052, 0.6778, 0.6901], ["O", 0.6521, 0.8418, 0.6566], ["O", 0.817, 0.7317, 0.8361], ["O", 0.5054, 0.9986, 0.8583], ["Hf", 0.506, 0.337, 0.9358], ["O", 0.693, 0.7829, 0.9005], ["O", 0.4009, 0.7617, 0.7829], ["O", 0.95, 0.3212, 0.8318], ["O", 0.0173, 0.9751, 0.7463], ["O", 0.1586, 0.8326, 0.6561], ["Sc", 0.0125, 0.2515, 0.6874], ["O", 0.3139, 0.9635, 0.9069], ["Hf", 0.1151, 0.4676, 0.9254], ["Sc", 0.7937, 0.4908, 0.6892], ["Hf", 0.3375, 0.8431, 0.937], ["Hf", 0.3556, 0.3479, 0.6835], ["O", 0.7346, 0.3098, 0.7874], ["O", 0.5709, 0.2253, 0.9086], ["O", 0.3224, 0.7202, 0.8379], ["O", 0.8439, 0.107, 0.7135], ["O", 0.4235, 0.2405, 0.7107], ["Hf", 0.2244, 0.1167, 0.7416], ["Sc", 0.5761, 0.346, 0.8158], ["O", 0.3797, 0.2696, 0.8484], ["O", 0.2054, 0.983, 0.8607], ["O", 0.048, 0.5856, 0.7985], ["O", 0.0533, 0.3735, 0.7659], ["Hf", 0.1492, 0.1455, 0.9351], ["O", 0.5869, 0.5168, 0.9118], ["O", 0.4957, 0.4939, 0.9641], ["O", 0.1822, 0.8375, 0.9639], ["O", 0.4734, 0.5598, 0.8604], ["O", 0.677, 0.4178, 0.855], ["O", 0.5055, 0.003, 0.9619], ["O", 0.3083, 0.6585, 0.6559], ["O", 0.6726, 0.3459, 0.6572], ["Hf", 0.5853, 0.2051, 0.7508], ["O", 0.1782, 0.005, 0.7011], ["O", 0.6579, 0.549, 0.7153], ["O", 0.5234, 0.3395, 0.7678], ["O", 0.5105, 0.0144, 0.655], ["O", 0.8403, 0.6082, 0.7757], ["Hf", 0.6681, 0.0103, 0.6847], ["O", 0.8239, 0.0176, 0.8526], ["Hf", 0.5063, 0.6497, 0.9298], ["Hf", 0.0543, 0.2552, 0.8017], ["Hf", 0.689, 0.594, 0.8691], ["O", 0.878, 0.6903, 0.8987], ["O", 0.9914, 0.5131, 0.6566], ["Hf", 0.8528, 0.8114, 0.932], ["O", 0.5069, 0.5061, 0.6556], ["O", 0.1861, 0.267, 0.717], ["O", 0.7391, 0.0838, 0.8988], ["O", 0.0171, 0.489, 0.9626], ["O", 0.8283, 0.6726, 0.6571], ["O", 0.4223, 0.5424, 0.765], ["O", 0.2142, 0.8873, 0.8047], ["Hf", 0.2219, 0.0862, 0.8211], ["Hf", 0.2911, 0.375, 0.873], ["O", 0.7128, 0.7846, 0.7735], ["Hf", 0.438, 0.6211, 0.8106], ["Hf", 0.6262, 0.5592, 0.7614], ["O", 0.9897, 0.6684, 0.7041], ["O", 0.2415, 0.6588, 0.7347], ["O", 0.3443, 0.1777, 0.6542]]}, "definitions": "The barrier for holes is the channel's valence edge less the insulator's, and that for electrons is the insulator's conduction edge less the channel's. By our own rule, the glass's valence edge passes over one filled level for every 20 anions, which in oxides usually puts it 0.2 to 0.7 eV under the highest, and with nitrogen can put it further. Its conduction edge passes over up to as many empty levels that are spread over fewer than ten atoms.", "run_times": ["r²SCAN and HSE06 on the channel's crystal (8 atoms): 8 s on 16 vCPUs (Intel Xeon).", "melt, quench and vibrations of the glass with PET-MAD, 6 runs (106 atoms): 2,211 to 2,326 s each on 4 vCPUs (AMD EPYC).", "r²SCAN relaxation of the glass in the DFT code, 6 runs (106 atoms): 157 to 809 s each on 16 vCPUs (AMD EPYC, Intel Xeon).", "levels of the glass in the DFT code, once with HSE06 and twice with dielectric-dependent PBE0, 6 runs (106 atoms): 526 to 819 s each on 16 vCPUs (AMD EPYC, Intel Xeon).", "melt and quench of the insulator on the channel with PET-MAD, 10 runs (286 atoms): 603 to 2,320 s each on 16 vCPUs (AMD EPYC, Intel Xeon).", "r²SCAN relaxation of the stack in the DFT code, 10 runs (382 atoms): 383 to 850 s each on 16 vCPUs (AMD EPYC, Intel Xeon)."]}